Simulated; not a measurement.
{"formula": "Sr4ScRh2O9", "space_group": "P321", "property": "refractive index and optical absorption", "method": {"name": "r²SCAN by independent particles, moved to HSE06's gap, without excitons, local fields, phonons or spin–orbit coupling", "program": "dft", "known_error": "We have no test on magnets, and in our tests on 54 other crystals with direct gaps over 1.2 eV, it missed the refractive index measured below the gap by 3% on average."}, "notes": ["The onsets share the error of HSE06's gap. In our one test on a magnet of a 4d or 5d metal HSE06's gap was about 2 eV wider than the measured one, and in 44 magnetic insulators of 3d metals it missed by 0.7 eV on average.", "The remaining notes are on the crystal's structure and ground state.", "r²SCAN can choose the wrong magnetic order, or give one to a crystal that really has none."], "caution": "Some of these results are doubtful; see the notes after them.", "values": {"refractive_index_at_long_wavelengths": 2.27, "electronic_permittivity": 5.17, "refractive_index_at_589_nm": 1.96, "refractive_index_at_589_nm_by_polarisation": {"across c": 2.08, "along c": 1.71}, "birefringence_at_long_wavelengths": 0.526, "birefringence_at_589_nm": 0.362, "abbe_number": null, "onset_of_direct_absorption_at_1_per_μm_eV": 1.66, "onset_above_band_gap_eV": 0.0, "onset_of_direct_absorption_at_10_per_μm_eV": 1.85, "direct_absorption_at_589_nm_per_μm": 2.1, "efficiency_of_an_ideal_solar_cell_0.5_μm_thick_by_direct_absorption_percent": 25.7}, "structure": {"cell": {"a": 9.689, "c": 8.038}, "sites": [["Sr", "3e", 0.3644, 0, 0], ["Sr", "3f", 0.3241, 0, 0.5], ["Sr", "6g", 0.03, 0.6958, 0.7505], ["Sc", "1a", 0, 0, 0], ["Sc", "2d", "1/3", "2/3", 0.2372], ["Rh", "2c", 0, 0, 0.3399], ["Rh", "2d", "1/3", "2/3", 0.5756], ["Rh", "2d", "1/3", "2/3", 0.8963], ["O", "3f", 0.8379, 0, 0.5], ["O", "6g", 0.0052, 0.1635, 0.1814], ["O", "6g", 0.1568, 0.5107, 0.7364], ["O", "6g", 0.1805, 0.684, 0.0542], ["O", "6g", 0.1879, 0.6888, 0.4177]], "relaxed_in": "r²SCAN", "starting_structure": "a guess, made by putting other elements into another crystal's structure, and relaxing or resizing it with learned potentials"}, "ground_state": {"method": "r²SCAN", "program": "dft", "energy_above_hull_meV_per_atom": 0, "magnetic_order": "antiferromagnetic"}, "notes_on_the_results": {"notes": ["Every transition is moved up by 1.18 eV, which makes the least direct gap 1.66 eV, as in HSE06. That is also its band gap.", "The transition across r²SCAN's least direct gap is forbidden or nearly so: its Kane energy 2|p|²/m is under 0.01 eV. No transition at that point up to 3.0 eV higher has a mean Kane energy of 1 eV.", "Up to 9 eV, the mean ε₂, smoothed by 0.1 eV, has 5 peaks, of which the lowest in energy and the most prominent are 3.5 at 1.9 eV, 3.4 at 2.5 eV, 7.6 at 6.1 eV and 6.3 at 7.5 eV.", "Light of 589 nm lies above the direct gap, so the index there is the real part of a complex one, which we haven't tested and which can change fast with the wavelength. The mean index doesn't rise from 656 nm to 486, where it is 2.85 and 1.95, so it has no Abbe number.", "Sunlight (AM1.5G) offers 23.8 mA/cm² above the band gap of 1.66 eV, of which a film 500 nm thick on a mirror, with no reflection at its front, absorbs 20.6. With only the radiative loss of a perfect absorber with that gap, a film's efficiency would be 25.7%. That is as uncertain as the absorption near the edge.", "The shift exceeds the gap that it corrects, so the strength of the absorption near the edge is uncertain. Where that absorption is strong, the index is uncertain too, even at long wavelengths. In a magnet one shift for all transitions is crude, and those within an ion's own shell, which colour many such crystals, are missing.", "HSE06 can hold up moments and open a false gap in a compound of a 4d or 5d metal that is really a metal, as many ruthenates and molybdates are.", "The remaining notes are on the crystal's structure and ground state.", "Without a U, the gap in r²SCAN of a compound with moments on an open d shell can be several times too narrow.", "The ground state leaves out spin–orbit coupling, which is strong on Rh, and can change or remove the moments, and with them the order and any gap."]}, "run_times": {"this_property": ["HSE06 single point with band energies (96 atoms, 4 k-points, bands at 1 k-point, spin-polarised): 3.6 min on 32 vCPUs (Intel Xeon).", "r²SCAN single point with independent-particle optics (96 atoms, 36 k-points, 907 bands, k·p interpolation between the k-points, spin-polarised): 19 min on 16 vCPUs (Intel Xeon).", "r²SCAN single point with independent-particle optics (96 atoms, 36 k-points, 1 k-point for the optics, 318 empty bands, spin-polarised): 4.0 min on 16 vCPUs (AMD EPYC).", "Together these used 7.9 vCPU-hours."]}}